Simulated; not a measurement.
{"material": "amorphous Ge₃₀Ag₁₉Te₅₁", "nominal_atomic_percent": {"Ag": 19.0, "Ge": 30.0, "Te": 51.0}, "how_its_cells_were_made": "The learned potential PET-MAD-S 1.6 cooled 6 melts of about 100 atoms (starting temperature 900 to 1000 K) at 7.2 to 8.2 K/ps, under 1 GPa and with its pressure corrected to DFT's, to 45% of their starting temperature, and then to 300 K in a few ps. VASP, in r²SCAN+rVV10 without spin, then relaxed each glass's atoms and volume at 0 K. The melts were cooled under a load, which was chosen to bring six trial glasses near their measured densities. So fast a quench leaves more disorder than a real glass has, and the composition may really crystallise or unmix.", "cell": "Number 3 of 6. One cell's values scatter about the glass's.", "atoms_in_the_cell": {"Ag": 18, "Ge": 29, "Te": 49}, "structure": {"method": "A learned potential's quench, last relaxed in r²SCAN+rVV10 by our DFT code.", "cubic_cell_side_angstrom": 13.903, "positions_angstrom": {"Ag": [[0.74, 2.36, 6.33], [13.62, 12.52, 11.81], [5.54, 3.89, 4.75], [3.79, 13.32, 3.24], [8.74, 8.05, 4.4], [4.7, 1.16, 1.03], [7.72, 3.98, 2.62], [3.53, 5.16, 0.89], [7.1, 9.35, 6.4], [0.26, 8.06, 3.17], [2.4, 6.07, 3.42], [8.35, 11.85, 10.2], [11.99, 13.06, 7.72], [13.0, 8.98, 0.66], [6.41, 3.37, 7.51], [10.81, 9.24, 2.6], [6.55, 0.39, 7.72], [8.23, 7.46, 0.06]], "Ge": [[3.95, 9.88, 8.7], [9.64, 12.27, 0.23], [1.87, 10.62, 5.46], [9.75, 0.88, 13.32], [12.04, 10.37, 11.53], [8.81, 2.91, 9.97], [6.91, 12.08, 4.28], [11.94, 3.92, 0.66], [2.93, 5.66, 7.86], [3.47, 1.91, 9.63], [3.5, 7.08, 11.55], [5.02, 6.51, 3.53], [7.56, 12.14, 1.83], [3.54, 9.55, 1.08], [1.33, 2.53, 3.78], [6.52, 1.9, 10.02], [11.63, 5.01, 8.67], [13.87, 12.89, 3.88], [8.34, 1.24, 4.01], [10.22, 13.33, 3.74], [13.65, 0.61, 13.63], [4.68, 12.99, 11.32], [4.05, 10.57, 11.24], [11.53, 3.73, 4.35], [12.24, 2.6, 10.7], [5.24, 8.88, 2.85], [1.34, 8.49, 11.48], [9.46, 8.29, 9.34], [13.86, 7.4, 7.57]], "Te": [[9.58, 6.4, 7.46], [11.27, 0.08, 11.14], [9.13, 13.18, 7.89], [0.67, 1.77, 9.1], [12.04, 8.28, 4.93], [4.67, 7.19, 9.14], [0.44, 12.86, 9.1], [9.63, 6.92, 11.63], [5.26, 8.74, 12.77], [9.79, 3.61, 12.42], [4.91, 10.48, 4.95], [2.25, 7.3, 5.91], [3.52, 4.35, 12.1], [12.09, 0.63, 5.26], [11.07, 6.86, 0.98], [1.82, 7.36, 0.91], [1.45, 10.66, 2.74], [7.63, 5.19, 9.3], [13.69, 4.49, 2.79], [7.12, 13.8, 11.73], [8.3, 3.5, 5.41], [9.1, 11.4, 5.71], [11.47, 9.89, 8.91], [5.96, 0.5, 5.0], [3.76, 3.14, 2.77], [12.75, 7.73, 11.96], [11.55, 1.21, 1.38], [4.15, 13.29, 8.74], [1.85, 10.8, 12.8], [0.93, 5.53, 9.47], [12.88, 10.82, 5.76], [7.56, 1.49, 1.44], [13.02, 4.78, 6.35], [2.09, 13.38, 5.55], [1.22, 9.56, 9.03], [6.3, 5.82, 1.23], [11.87, 11.52, 1.45], [1.27, 0.54, 2.0], [10.62, 2.55, 8.14], [3.17, 0.91, 12.45], [9.89, 5.69, 3.23], [6.29, 3.97, 11.94], [3.69, 3.32, 6.96], [5.05, 12.21, 0.97], [0.09, 3.22, 12.9], [7.77, 9.41, 2.09], [7.15, 9.6, 9.12], [9.45, 10.35, 12.36], [6.53, 6.73, 5.68]]}}, "density": {"method": "The volume that VASP's r²SCAN+rVV10 gave after the learned potential's quench.", "known_error": "It was about 4% under the measured density in 32 chalcogenide glasses and films.", "g_per_cm3": 6.37}, "thermal_conductivity": {"method": "Calculated by the harmonic theory of Allen and Feldman, in r²SCAN+rVV10 without spin, by our plane-wave PAW DFT code. That relaxed the cell's atoms again at its volume, to 0.003 eV/Å, and found its force constants by perturbation theory, at 420 eV and Γ. They were interpolated to 4×4×4 wavevectors. The long-ranged forces of the Born charges are left out in this cell, where the filled and empty levels at that k-point, which may be a defect's, lie within 0.5 eV, and the levels there are smeared by 0.05 eV. A mode's diffusivity sums its couplings to the others by the heat flux, and we gave that sum's delta function a Gaussian's standard deviation of 0.32 meV, which is four spacings of the lower half of the modes. The modes have Bose–Einstein statistics, and the structure is frozen at every temperature. Anharmonicity, the long free paths of sound waves, any electrons' heat and a film's interfaces are left out.", "known_error": "It usually reads low, and it failed its check on changes. For about 35 chalcogenide glasses and films at room temperature, it gave a median of about 0.75 of the measured value, and 0.6 to 1.15 for eight in ten. Most bulk selenides read about 0.7, as did Ge₂Sb₂Te₅, the best-measured film, while one laboratory's films and two Te-rich glasses mostly read high. It followed the changes among bulk Ge–Ga–Se glasses, but among like tellurides it did worse than assuming none. Other temperatures are unchecked, and many such glasses soften or crystallise below 600 K.", "at_300_k_w_per_m_k": 0.183, "along_x_y_and_z_at_300_k_w_per_m_k": [0.196, 0.183, 0.169], "by_temperature_w_per_m_k": {"100 K": 0.17, "150 K": 0.178, "200 K": 0.18, "250 K": 0.182, "300 K": 0.183, "400 K": 0.183, "500 K": 0.184, "600 K": 0.184}}, "run_times": ["r²SCAN+rVV10 relaxation, perturbation theory and Allen–Feldman sums in our DFT code (96 atoms): 3,142 s on 16 vCPUs (AMD EPYC)."]}